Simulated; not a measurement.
{"formula": "TlCrGe2Br8", "space_group": "P-3", "property": "effective masses", "method": {"name": "r²SCAN+U+rVV10 without spin–orbit coupling or phonons, as the bare bands' conductivity masses, averaged over each edge's carriers at 300 K", "program": "The DFT code and BoltzTraP2 26.3.1", "known_error": "We have no test on magnets, whose masses depend strongly on the functional and the U."}, "notes": ["A carrier's mass is the harmonic mean over directions.", "The distance to the next band is the least at one k-point, among the states within 0.1 eV of the edge.", "A density-of-states mass is that of one band with both spins which would hold as many carriers.", "Spin–orbit coupling on its heavy atoms can change the masses markedly.", "The moments are held in their order, which a real crystal may have lost at 300 K. Another order, even of nearly the same energy, can halve or double a heavy mass.", "These masses can depend strongly on the U, and with the same U two codes differed by a quarter in one of our tests. Real carriers in such a crystal may hop as small polarons, which are left out.", "Coordinates of k are in the reciprocal axes of the conventional cell.", "The remaining notes are on the crystal's structure and ground state.", "In our tests on five chlorides and bromides, the gap in r²SCAN with a U was up to 1.5 eV too narrow.", "r²SCAN+U+rVV10 can choose the wrong magnetic order, or give one to a crystal that really has none."], "caution": "The crystal's structure or ground state is in some doubt; see the notes after the results.", "structure": {"cell": {"a": 6.888, "c": 8.49}, "sites": [["Tl", "1a", 0, 0, 0], ["Cr", "1b", 0, 0, 0.5], ["Ge", "2d", "1/3", "2/3", 0.3322], ["Br", "2d", "1/3", "2/3", 0.0485], ["Br", "6g", 0.0716, 0.3249, 0.6731]], "relaxed_in": "r²SCAN+U+rVV10 (U = 1 eV on Cr)", "starting_structure": "a calculated one from the Alexandria database"}, "values": {"electron_mass_mₑ": 2.3, "electron_masses_by_direction_mₑ": {"in the ab plane": 1.7, "along c": 8.1}, "electron_density_of_states_mass_mₑ": 3.1, "effective_density_of_conduction_states_at_300_K_per_cm3": 1.3e+20, "conduction_bottom_at": "M", "distance_to_the_next_conduction_band_of_its_spin_eV": 0.11, "distance_to_the_conduction_bottom_of_the_other_spin_eV": 1.1, "hole_mass_mₑ": 2.7, "hole_masses_by_direction_mₑ": {"in the ab plane": 2.0, "along c": 8.5}, "hole_density_of_states_mass_mₑ": 5.0, "effective_density_of_valence_states_at_300_K_per_cm3": 2.8e+20, "valence_top_at": "near k = (0.14, 0.05, 0.26)", "distance_to_the_next_valence_band_of_its_spin_eV": 0.2, "distance_to_the_valence_top_of_the_other_spin_eV": 0.08}, "ground_state": {"method": "r²SCAN+U+rVV10", "program": "dft", "energy_above_hull_meV_per_atom": 41, "magnetic_order": "ferromagnetic", "kind_of_order_is_decided_in_this_method": false}, "notes_on_the_results": {"notes": ["The remaining notes are on the crystal's structure and ground state.", "The magnetic order is undecided, since the lowest states are too close to rank with confidence."]}, "run_times": {"this_property": ["r²SCAN+U+rVV10 single point with band energies, 6 runs (12 atoms, 150 k-points, spin-polarised): from 14 s (bands at 30 k-points) to 63 s (bands at 320 k-points) on 16 vCPUs (Intel Xeon), summing to 4.4 min.", "BoltzTraP2, band interpolation and Boltzmann transport (12 atoms, 6 bands, 470 irreducible k-points): 6 s on 4 vCPUs (AMD EPYC).", "Together these used 71 vCPU-minutes."]}}